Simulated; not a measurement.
{"title": "Diffusion of Rh through ZrN, by Zr vacancies", "series": ["Guests in ZrN, on the Zr site", "Rh in conducting nitrides, on a metal's site"], "method": "Plane-wave PAW DFT in our DFT code, in a neutral periodic cell of the ideal crystal, of fixed size, at 0 K, with no zero-point energy or spin–orbit coupling. The learned potential PET-OMat-S 1.0 proposed starting structures, and gives none of the values. r²SCAN relaxed them with quicker settings: a 2×2×2 k-mesh, a smearing of 0.2 eV, coarser grids, larger cores for a host's late metals, and plane waves that fade out around 390 eV. r²SCAN's energies are single points at those structures, on a 6×6×6 mesh (interpolated from a coarser one) with that cutoff at 510 eV and a search for lower electronic and magnetic states, and are extrapolated from a smearing of 0.1 eV to none. PBEsol, RPBE and optB86b-vdW gave single points on the coarse mesh, with spin only where r²SCAN has moments and with those structures stretched to each one's own lattice, and take r²SCAN's correction for the mesh.", "search": "The potential found 8 forms and tried 70 paths between them. r²SCAN then made 10 relaxations, screened the saddles that could matter by single points, and made 8 climbing-image elastic bands, from bent starts. No saddle's vibrations were calculated. The search allows one vacancy, within 5.9 Å of the guest, and at most one host atom on a wrong site, so it leaves out clusters of vacancies. This is diffusion through the perfect lattice, while in a real film grain boundaries are often much faster.", "definitions": "The migration barrier is the highest saddle of the lowest path found on which the guest can travel without end, over the defect's lowest form. The pair has to travel as a whole, so the vacancy must also get round the guest, or leave it and come back. A binding energy is positive where the two attract. The activation energies are the highest saddle over the lone guest on its site, with and without the cost of making the vacancy, and hold at low temperature while few guests are paired. But where a vacancy costs less than the binding energy, most guests on these sites are paired in equilibrium, so the one with equilibrium vacancies counts from the pair, and equals the migration barrier. Clusters aren't allowed for. A guest that prefers another sort of site has to pay that difference too. A removed host atom goes to a reservoir at either of two limits. Each is where the host meets that pure element (hexagonal close-packed Zr; N₂ gas) or, if that comes first, where the other element's vacancies cost nothing. Each method has its own limits, which are named as in r²SCAN. These are outer bounds, which ignore antisites, the host's other compounds and any that the guest would form. A relaxation volume is by how much the defect would swell a free crystal, and directions are on the conventional cell's three axes.", "known_errors": "Against measurements, the main method's activation energies with equilibrium vacancies, taken at a pure element's chemical potential or midway between the two and not at these records' narrower limits, were 51% off on average (2.25 eV, and at worst 101% too high, for Mo in MoSi₂) for 10 cases in TiC, ZrC, NbC, NiAl, MoSi₂, TiSi₂, CoSi₂ and TiN, and 9 were too high. That misses our mark for the values. The other functionals erred alike. The cell's size and the search's limits explain a part. The rest, which wasn't tested, is probably that real samples are off stoichiometry, and diffuse by clusters of defects or along boundaries. So diffusion in a real film may be many decades faster. The barrier wasn't checked apart from the other terms. In tests, a final mesh 1.6 times as dense moved 9 barriers by 0.01 eV on average (0.4% of their size, and 0.03 eV at most), and 21 vacancies' formation energies by 0.03 eV on average (1.4% of their size, and 0.13 eV at most). Cells of twice the size moved 14 barriers by 0.09 eV on average (3.0% of their size, and 0.39 eV at most), and 12 vacancies' formation energies by 0.07 eV on average (2.3% of their size, and 0.29 eV at most). VASP in our DFT code's place moved 7 barriers by 0.01 eV on average (0.3% of their size, and 0.02 eV at most), and 4 vacancies' formation energies by 0.01 eV on average (0.3% of their size, and 0.02 eV at most). The search can miss a lower path or form. Of 53 routes that a test searched again, twice as hard and with other potentials, 4 ended with a saddle or a resting form over 0.1 eV lower, and 2 with one that much higher, by up to 23% of the barrier. Binding energies are less sure in proportion. The denser mesh moved 7 of them by 0.03 eV on average (9% of their size, and 0.06 eV at most), and the larger cells moved 10 by 0.04 eV (10%, and 0.14 eV at most).", "host": {"name": "ZrN", "structure": "rock salt", "space_group": "Fm-3m (225)", "r²SCAN lattice constants, Å": [4.586, 4.586, 4.586], "r²SCAN bulk modulus, GPa": 262, "supercell": "128 sites, at least 12.97 Å from their images", "formation energy, eV per atom": {"r²SCAN": -1.94, "PBEsol": -1.94, "RPBE": -1.54, "optB86b-vdW": -1.95}, "r²SCAN mean Bader charges, e": {"Zr": 1.98, "N": -1.98}, "r²SCAN chemical potentials, in eV from the pure elements'": {"Zr-rich (where N vacancies cost nothing)": {"Zr": -0.4, "N": -3.48}, "N-rich (where Zr vacancies cost nothing)": {"Zr": -2.62, "N": -1.26}}}, "values": {"migration barrier, eV": {"r²SCAN": 2.54, "PBEsol": 2.62, "RPBE": 2.36, "optB86b-vdW": 2.57}, "vacancy's formation energy, eV": {"against pure Zr": {"r²SCAN": 2.62, "PBEsol": 3.44, "RPBE": 2.42, "optB86b-vdW": 3.21}, "Zr-rich (where N vacancies cost nothing)": {"r²SCAN": 2.22, "PBEsol": 2.97, "RPBE": 1.97, "optB86b-vdW": 2.82}, "N-rich (where Zr vacancies cost nothing)": {"r²SCAN": 0.0, "PBEsol": 0.0, "RPBE": 0.0, "optB86b-vdW": 0.0}}, "activation energy with equilibrium vacancies, eV": {"Zr-rich (where N vacancies cost nothing)": {"r²SCAN": 4.82, "PBEsol": 5.6, "RPBE": 4.35, "optB86b-vdW": 5.4}, "N-rich (where Zr vacancies cost nothing)": {"r²SCAN": 2.61, "PBEsol": 2.63, "RPBE": 2.38, "optB86b-vdW": 2.59}}, "binding energy of the lowest pair, eV": {"r²SCAN": -0.07, "PBEsol": 0.0, "RPBE": -0.01, "optB86b-vdW": -0.01}, "activation energy at a fixed concentration of vacancies, eV": {"r²SCAN": 2.61, "PBEsol": 2.63, "RPBE": 2.38, "optB86b-vdW": 2.59}, "the path's highest hop that moves the guest": {"in which": "an atom of Zr moves 1.71 Å and the guest moves 1.11 Å", "its top over the lowest pair, eV": {"r²SCAN": 2.54, "PBEsol": 2.62, "RPBE": 2.36, "optB86b-vdW": 2.57}}, "directions": "That barrier is for travel in all three dimensions.", "agreement": "r²SCAN, PBEsol, RPBE and optB86b-vdW put the migration barrier from 2.36 to 2.62 eV, a spread of 10% of r²SCAN's value."}, "rates": {"about": "Each is log₁₀ of a rate in s⁻¹, as ν exp(−E/kT) with that functional's energy. ν is 5.2 THz, the frequency in a sine-shaped well of the limiting hop's r²SCAN height, length and mass. That leaves out the entropy and the number of equivalent hops, which can add two or more decades, and an error of 0.1 eV is 0.75 decades at 400 °C.", "one pair's passages over the highest saddle": {"100 °C": {"r²SCAN": -21.5, "PBEsol": -22.7, "RPBE": -19.2, "optB86b-vdW": -22.0}, "400 °C": {"r²SCAN": -6.3, "PBEsol": -6.9, "RPBE": -5.0, "optB86b-vdW": -6.5}, "800 °C": {"r²SCAN": 0.8, "PBEsol": 0.4, "RPBE": 1.6, "optB86b-vdW": 0.6}}}, "the lowest form, in r²SCAN": {"form": "The guest lies off the sites, 0.73 Å from the nearest. Empty sites: Zr (0.7 Å from the guest), Zr (4.5 Å from the guest).", "guest's nearest atoms' distances, Å": {"N": [2.08, 2.09, 2.31], "Zr": [2.58]}, "guest's Bader charge, e": -0.06, "guest's Bader volume, Å³": 16.1, "guest's moment, μB": 0.0, "relaxation volume, Å³": -0.6, "atoms around the guest (x y z from it, Å)": "N -0.19 -0.55 -2.00; N -0.18 2.00 0.56; N 2.19 -0.51 0.52; Zr -0.19 1.82 -1.81; N -2.63 -0.54 0.55; Zr 2.14 -0.48 -1.71; Zr 2.14 1.71 0.50; N -0.20 -2.93 0.53; N -0.19 -0.52 2.94; Zr -2.41 -0.48 -1.71; Zr -2.41 1.73 0.49; Zr -0.18 -2.76 -1.73; Zr -0.18 1.74 2.77; N 2.12 1.82 -1.81; Zr 2.11 -2.68 0.51; Zr 2.11 -0.49 2.70"}, "the highest saddle, in r²SCAN": {"on a hop in which": "an atom of Zr moves 1.71 Å and the guest moves 1.11 Å", "guest's nearest atoms' distances, Å": {"N": [2.07, 2.07, 2.48, 2.53], "Zr": [2.6]}, "guest's Bader charge, e": -0.15, "guest's Bader volume, Å³": 16.1, "guest's moment, μB": 0.0, "relaxation volume, Å³": 4.1, "atoms around the guest (x y z from it, Å)": "N -0.58 -1.98 0.05; N 1.98 0.59 0.06; N -0.54 0.56 -2.36; N -0.69 0.58 2.37; Zr 1.84 -1.83 0.06; Zr -0.50 -1.73 -2.20; Zr 1.74 0.51 -2.20; Zr 1.64 0.58 2.28; Zr -0.52 -1.75 2.29; N -2.92 0.48 0.10; Zr -1.86 2.20 0.71; N -0.31 3.09 -0.17; Zr -2.80 -1.77 0.05; Zr 1.77 2.80 0.08; N 1.80 -1.80 -2.24; N 1.78 -1.76 2.34"}, "path": {"about": "Energies here are r²SCAN's with the quicker settings, over form A, which is the lowest with the final ones. These hops can be repeated without end, and each round advances the guest by 1.62 Å along [1 0 -1] on average.", "forms": {"A": {"energy, eV": 0.0, "form": "The guest lies off the sites, 0.73 Å from the nearest. Empty sites: Zr (0.7 Å from the guest), Zr (4.5 Å from the guest)."}, "B": {"energy, eV": 0.1, "form": "The guest lies off the sites, 0.85 Å from the nearest. Empty sites: Zr (0.8 Å from the guest), Zr (2.4 Å from the guest)."}, "C": {"energy, eV": 0.3, "form": "The guest lies off the sites, 0.72 Å from the nearest. Empty sites: Zr (0.7 Å from the guest), Zr (3.3 Å from the guest)."}, "D": {"energy, eV": 2.25, "form": "The guest lies off the sites, 0.79 Å from the nearest. Empty or shared sites: Zr (0.8 Å from the guest), Zr (3.9 Å from the guest), Zr (3.9 Å from the guest). An atom of Zr (2.7 Å from the guest) lies off the sites, 1.98 Å from an atom of N."}}, "hops": [{"from": "B", "to": "C", "in which": "the guest moves 1.12 Å", "top, eV": 0.32}, {"from": "C", "to": "D", "in which": "an atom of Zr moves 1.71 Å and the guest moves 1.11 Å", "top, eV": 2.51}, {"from": "D", "to": "C", "in which": "an atom of Zr moves 1.71 Å and the guest moves 1.11 Å", "top, eV": 2.51}, {"from": "C", "to": "B", "in which": "the guest moves 1.12 Å", "top, eV": 0.32}, {"from": "B", "to": "B", "in which": "the guest moves 1.55 Å", "top, eV": 0.82}]}, "run_times": ["r²SCAN relaxation of the perfect supercell, in our DFT code (128 atoms): 57 s on 16 vCPUs (AMD EPYC).", "r²SCAN single points at the full cutoff, on the fine mesh with a search for lower electronic states, and on the coarse mesh, in our DFT code, 2 runs (127 to 128 atoms): 792 to 1,172 s each on 16 vCPUs (AMD EPYC, Intel Xeon).", "single points in PBEsol, RPBE, optB86b-vdW, in our DFT code, 2 runs (127 to 128 atoms): 121 to 134 s each on 8 vCPUs (AMD EPYC).", "relaxations of a reference crystal or molecule in each functional, in our DFT code, 8 runs (1 to 2 atoms): 6 to 15 s each on 8 vCPUs (AMD EPYC).", "a search for forms and paths with the learned potential PET-OMat-S 1.0, which only proposes structures (127 atoms): 1,259 s on 8 vCPUs (AMD EPYC).", "a stretch of the search for the lowest path, which is many r²SCAN relaxations and elastic bands, in our DFT code (127 atoms): 392 s on one H100.", "r²SCAN single points at the full cutoff, on the fine mesh with a search for lower electronic states, and on the coarse mesh, in our DFT code, 5 runs (127 to 128 atoms): 29 to 38 s each on one H100.", "single points in PBEsol, RPBE, optB86b-vdW, in our DFT code, 2 runs (127 to 128 atoms): 11 to 29 s each on one H100.", "a search for single sites' forms with the learned potential PET-OMat-S 1.0, which only proposes structures, 2 runs (127 to 128 atoms): 128 to 369 s each on 4 vCPUs (AMD EPYC).", "r²SCAN relaxations of one site, in our DFT code, 2 runs (127 to 128 atoms): 60 to 256 s each on 8 vCPUs (AMD EPYC, Intel Xeon 6975P-C)."]}